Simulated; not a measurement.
{"formula": "SrPd3Pt2", "space_group": "P6/mmm", "property": "orbital make-up of the electronic states", "method": {"name": "r²SCAN, with Löwdin's projections of the states", "program": "our DFT code", "known_error": "In our tests on 61 crystals, our DFT code and VASP agreed within 0.05 eV on a centre and 1 point on a share nine times in ten, but another choice of orbitals often changes a share by 10 to 60% of itself, and typically moves a centre by 0.1 eV, or by 0.3 for an early metal's d and 0.7 for a metal's p."}, "notes": ["Our DFT code projects the states on free atoms' orbitals, made orthogonal by Löwdin's method, and our own script averages over energy, so counts and shares are approximate.", "A shell's centre is the mean energy of the middle 80% of its filled states, over all its element's atoms, and its marks are the means around their 10% and 90% points. Its count includes its share of the bonds, so a formally empty shell has one too.", "Energies are from the Fermi level, and states are counted down to −12 eV. A shell may have gaps between its marks, so its centre is a mean and needn't be a level. Weight in a distant band can pull a mark far out, and the centre too.", "Densities of states are of both spins, and are converged to about 5%, except beside narrow peaks and in dips. Those at the Fermi level are averaged over about 0.1 eV, so beside a steep edge they take in its tail.", "The rest of the states lies in shells that aren't named, such as most elements' outer s, or in no orbital, as between the atoms. Most metals' empty p shells aren't projected on, so their neighbours' counts and shares take in part of that weight.", "The empty d shell of Sr is projected on for the shares, and not for the counts.", "The d shell of Sr is wide enough to take in part of the neighbours' states, so its weight at the Fermi level can be too high.", "These states are calculated without spin–orbit coupling, which would split Pt 5d."], "structure": {"cell": {"a": 5.458, "c": 4.343}, "sites": [["Sr", "1a", 0, 0, 0], ["Pd", "3g", 0.5, 0, 0.5], ["Pt", "2c", "1/3", "2/3", 0]], "relaxed_in": "r²SCAN", "starting_structure": "a calculated one from the Open Quantum Materials Database"}, "values": {"filled_shells": {"Pd 4d": {"electrons_per_atom": 9.3, "centre_eV": -2.68, "lower_mark_eV": -4.7, "upper_mark_eV": -0.8}, "Pt 5d": {"electrons_per_atom": 9.1, "centre_eV": -2.53, "lower_mark_eV": -4.6, "upper_mark_eV": -0.7}}, "states_at_the_fermi_level_per_eV_per_atom": 0.81, "mean_states_per_eV_per_atom_in_ranges_from_the_fermi_level": {"−1.5 to 0 eV": 1.58, "−0.3 to 0 eV": 0.84, "0 to 0.3 eV": 0.72, "0 to 1.5 eV": 0.41}, "shares_at_the_fermi_level_percent": {"Pd 4d": 56, "Pt 5d": 29, "Sr 4d": 3, "the rest": 11}, "states_at_the_fermi_level_per_eV_per_atom_of_its_element": {"Sr 4d": 0.16, "Pd 4d": 0.9, "Pt 5d": 0.71}}, "ground_state": {"method": "r²SCAN", "program": "our DFT code", "energy_above_hull_meV_per_atom": 78, "magnetic_order": "none"}, "notes_on_the_results": {"notes": ["Within 1.5 eV of the Fermi level the density of states, per eV and atom and averaged over about 0.1 eV, is highest (2.30) at −1.00 eV. Within 1.5 eV of the Fermi level it is lowest (0.22) at the upper end of that range."]}, "run_times": {"this_property": ["Our DFT code, r²SCAN single point with density of states, 2 runs (6 atoms, 8×8×8 k-mesh, 2,940-point k-mesh for the density of states): 20 to 24 s each on 4 vCPUs (AMD EPYC).", "Of these, the runs added for the analysis of the shells (methods run: r²SCAN) used 96 vCPU-seconds.", "Of these, the runs added for the analysis of the Fermi level (methods run: r²SCAN) used 80 vCPU-seconds.", "A calculation may also rest on runs that weren't added for it."]}}